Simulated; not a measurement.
{"formula": "Nb5Zn", "space_group": "Cmmm", "property": "Bader charges", "method": {"name": "r²SCAN, with Bader's analysis of the density", "program": "our DFT code", "known_error": "In our tests on over 100 crystals, our DFT code's and VASP's mean charges of an element differed by 0.01 e in the median, and by about 0.3 e at most, in perchlorates, where our DFT code's match a calculation with all the electrons."}, "notes": ["Sites are numbered by element in the order of the structure's list, and are given only where an element's atoms differ by 0.05 e or more.", "A Bader charge is not an oxidation state: in a salt it's usually smaller, and in an alloy it also counts how the atoms share the space.", "Our own script averages the atoms' charges, and gives any maximum of the density on a bond between two like atoms of a non-metal or metalloid to those atoms.", "Electrons between the atoms, as in an electride, count as an atom's unless the density has a maximum there."], "caution": "The crystal's structure or ground state is in some doubt; see the notes after the results.", "structure": {"cell": {"a": 4.497, "b": 13.507, "c": 3.428}, "sites": [["Nb", "2a", 0, 0, 0], ["Nb", "4i", 0, 0.3322, 0], ["Nb", "4j", 0, 0.1606, 0.5], ["Zn", "2c", 0.5, 0, 0.5]], "relaxed_in": "r²SCAN", "starting_structure": "a calculated one from the Alexandria database"}, "values": {"mean_charges_e": {"Nb": 0.15, "Zn": -0.73}, "charges_of_unlike_sites_e": {"Nb1": 0.28, "Nb2": 0.2, "Nb3": 0.02}, "mean_basin_volumes_Å3": {"Nb": 17.5, "Zn": 16.5}}, "ground_state": {"method": "r²SCAN", "program": "our DFT code", "energy_above_hull_meV_per_atom": 52, "magnetic_order": "none"}, "notes_on_the_results": {"notes": ["The remaining notes are on the crystal's structure and ground state.", "Another structure of this formula, one from Alexandria in space group P4/mmm, lies 20 meV per atom below the crystal."]}, "run_times": {"this_property": ["Our DFT code, r²SCAN single point with Bader charges (6 atoms, 864 k-points): 26 s on 4 vCPUs (Intel Xeon)."]}}